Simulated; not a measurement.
{"formula": "AgCu2AsS4", "space_group": "I-42m", "property": "point defect", "of": {"defect": "Si on As's site"}, "method": {"name": "r²SCAN supercell at one k-point, searched from several starting structures in PBEsol, corrected for its size, and set against HSE06's band edges", "program": "VASP 6.6.1, with our DFT code for the band edges and the permittivity, and pydefect 0.10.1 for the correction", "known_error": "Twenty-four acceptors' levels were 0.26 eV from measured ones on average, and mostly too deep; formation energies were 0.5 eV off for Schottky and Frenkel pairs, nearly all in halides, and a like calculation of neutral oxygen vacancies was 0.8 eV off."}, "notes": ["Charges from +1 to −1 were calculated, in a supercell of 48 atoms whose images lie 10.1 Å apart. There, at one mean-value k-point, away from Γ, VASP relaxed eight defect structures with PBEsol, and then, with r²SCAN, the best at each charge that the defect held. A relaxation stops, often at its first step in the second functional, once it is predicted to gain under 4 meV more in the first or 8 meV in the second, and that gain is counted. One that runs out of steps may have up to 50 meV left. The size correction (after Kumagai and Oba) uses a static permittivity of 12.1 to 13.4 by axis, from our DFT code's perturbation theory with r²SCAN. That functional gives this crystal a direct gap of only 0.41 eV, so the permittivity is a rough one, from a coarse k-mesh that avoids the points of high symmetry.", "Only the nearest neighbours are listed, so longer bonds may be left out.", "The remaining notes are on the crystal's structure and ground state.", "r²SCAN puts Cu's and Ag's filled d levels too high, so such a compound's gap is typically 0.6 to 1.1 eV too narrow, and can close."], "values": {"host_band_gap_eV": 1.2, "stable_charges": [0, -1], "transition_levels": [{"charges": "0/-1", "above_valence_band_eV": 0.04, "below_conduction_band_eV": 1.16, "kind": "shallow acceptor"}], "formation_energy_with_fermi_level_at_valence_band_top_eV": {"0": 0.65, "-1": 0.69}, "formation_energy_with_fermi_level_in_mid_gap_eV": 0.09, "growth_for_these_energies": {"favours_the_defect": "most", "chemical_potentials_from_elements_at_0_K_eV": {"Si": -2.61, "As": -0.51}, "in_equilibrium_with": ["the phases into which the crystal would decompose, in its place", "solid AgS₂ (structure by analogy)", "solid Ag₇AsS₆ from the Materials Project", "solid Ag₃AsS₄ from the Materials Project", "solid Ag₈SiS₆ from the Materials Project"]}}, "structure": {"cell": {"a": 5.53, "c": 10.172}, "sites": [["Ag", "2a", 0, 0, 0], ["Cu", "4d", 0, 0.5, 0.25], ["As", "2b", 0, 0, 0.5], ["S", "8i", 0.2265, 0.2265, 0.3661]], "relaxed_in": "r²SCAN", "starting_structure": "a calculated one from the Alexandria database"}, "ground_state": {"method": "r²SCAN", "program": "our DFT code", "energy_above_hull_meV_per_atom": 21, "magnetic_order": "none"}, "notes_on_the_results": {"notes": ["Aligned by the mean electrostatic potential, HSE06's valence-band top lies 0.59 eV below r²SCAN's, and its conduction-band bottom 0.19 eV above r²SCAN's, whose gap is 0.42 eV with the supercell's settings. Unless it is said below, a deep level stays put while those edges move, so its depth changes by that edge's shift.", "The level (0/−1) is shallow: no deeper state of its hole was found by a search that began in PBEsol, and a hydrogen-like model with a calculated band mass of 0.47 free-electron masses binds it by roughly 0.04 eV.", "At a charge of −1, it has 4 S at 2.15 Å, where As had 4 S at 2.23 Å.", "These energies put the crystal 21 meV per atom above its competing phases of other formulas, which is within the functional's error, so it is taken as level with them, which narrows the chemical potentials' range or fixes them.", "With the Fermi level less than 0.50 eV below the conduction-band bottom its energy is below zero, so it would form until it had pushed the Fermi level back."]}, "run_times": {"this_property": ["Our DFT code, r²SCAN single point (8 atoms, 75 k-points): 4 s on 4 vCPUs (AMD EPYC 9R45).", "Our DFT code, HSE06 single point with band energies (8 atoms, 5×5×5 k-mesh, bands at 1 k-point): 59 s on 16 vCPUs (AMD EPYC).", "Our DFT code, r²SCAN single point with band energies (8 atoms, 147 k-points, bands at 4 k-points): 10 s on 4 vCPUs (AMD EPYC).", "Our DFT code, r²SCAN DFPT permittivity and Born charges with their ground state (8 atoms, 75 k-points): 13 min on 4 vCPUs (Intel Xeon Platinum 8488C).", "Our DFT code, r²SCAN DFPT Γ-point phonons with their ground state (8 atoms, 75 k-points): 22 min on 4 vCPUs (Intel Xeon 6975P-C).", "pydefect, finite-size charge corrections, 7 runs: 2 s each on 4 vCPUs (Intel Xeon), summing to 14 s.", "Its runs, timed or not, include those on the perfect crystal, and any on an element, but not those behind its hull of competing phases."]}}